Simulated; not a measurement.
{"formula": "Ca3Pt2Ga2", "space_group": "Pbcm", "property": "Bader charges", "method": {"name": "r²SCAN, with Bader's analysis of the density", "program": "our DFT code", "known_error": "In our tests on over 100 crystals, our DFT code's and VASP's mean charges of an element differed by 0.01 e in the median, and by about 0.3 e at most, in perchlorates, where our DFT code's match a calculation with all the electrons."}, "notes": ["Sites are numbered by element in the order of the structure's list, and are given only where an element's atoms differ by 0.05 e or more.", "A Bader charge is not an oxidation state: in a salt it's usually smaller, and in an alloy it also counts how the atoms share the space.", "Our own script averages the atoms' charges, and gives any maximum of the density on a bond between two like atoms of a non-metal or metalloid to those atoms.", "Electrons between the atoms, as in an electride, count as an atom's unless the density has a maximum there.", "The values leave out spin–orbit coupling."], "values": {"mean_charges_e": {"Ca": 1.37, "Pt": -1.65, "Ga": -0.4}, "charges_of_unlike_sites_e": {"Ga1": 0.01, "Ga2": -0.8}, "mean_basin_volumes_Å3": {"Ca": 14.6, "Pt": 31.0, "Ga": 25.2}}, "structure": {"cell": {"a": 5.76, "b": 7.873, "c": 13.784}, "sites": [["Ca", "4d", 0.1304, 0.2422, 0.25], ["Ca", "8e", 0.3571, 0.6067, 0.5984], ["Pt", "8e", 0.1386, 0.5306, 0.0934], ["Ga", "4c", 0.1192, 0.25, 0], ["Ga", "4d", 0.3552, 0.5904, 0.25]], "relaxed_in": "r²SCAN", "starting_structure": "a calculated one from the Materials Project"}, "ground_state": {"method": "r²SCAN", "program": "our DFT code", "energy_above_hull_meV_per_atom": 0, "magnetic_order": "none"}, "run_times": {"this_property": ["Our DFT code, r²SCAN single point with Bader charges (28 atoms, 140 k-points): 40 s on 16 vCPUs (AMD EPYC)."]}}